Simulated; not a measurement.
{"formula": "GdOF", "space_group": "R-3m", "property": "magnetic ground state among collinear orders", "method": {"name": "r²SCAN", "program": "dft", "known_error": "On compounds whose moments are Gd's in our tests, it told rightly whether a magnet has a net moment or is an antiferromagnet in 74 of 88, and gave a net moment to 14 of the 68 antiferromagnets. Its competing phases and elements may have used one too. Put on one zero, their energies agreed within 0.13 meV per atom in nine of ten, but about one magnetic run in fifty ended in another state."}, "notes": ["The moments are spins alone, and a site's is that within a sphere whose radius is about 0.4 of its atom's shortest bond.", "The gap in r²SCAN is typically 20 to 30% too narrow, by our tests."], "caution": "Some of these results are doubtful; see the notes after them.", "values": {"magnetic_order": "antiferromagnetic", "kind_of_order_is_decided_in_this_method": true, "net_moment_μB_per_formula_unit": 0.0, "site_moments_μB": {"Gd": [6.87, -6.87]}, "list_of_orders": [{"order": "spins opposed in all of the Gd–Gd pairs at 3.64 Å and none at 4.18 Å", "energy_meV_per_magnetic_atom": -2.8}, {"order": "the ground state's order (spins opposed in all of the Gd–Gd pairs at 3.64 Å and all at 4.18 Å)", "energy_meV_per_magnetic_atom": -2.6}, {"order": "spins opposed in 2/3 of the Gd–Gd pairs at 3.64 Å and 1/3 at 4.18 Å", "energy_meV_per_magnetic_atom": -2.3}, {"order": "spins opposed in 2/3 of the Gd–Gd pairs at 3.64 Å and 2/3 at 4.18 Å", "energy_meV_per_magnetic_atom": -2.2}, {"order": "parallel spins", "energy_meV_per_magnetic_atom": 0}]}, "structure": {"cell": {"a": 3.861, "c": 19.27}, "sites": [["Gd", "6c", 0, 0, 0.2415], ["O", "6c", 0, 0, 0.1218], ["F", "6c", 0, 0, 0.3699]], "relaxed_in": "r²SCAN", "starting_structure": "a calculated one from the Materials Project"}, "ground_state": {"method": "r²SCAN", "program": "dft", "energy_above_hull_meV_per_atom": 0}, "notes_on_the_results": {"notes": ["By their coarse meshes of k-points, the list's energies can be several meV off.", "Spins are opposed in all of the Gd–Gd pairs at 3.64 Å and in none at 3.86 Å. The spins form alternating (001) layers, 2.9 to 3.5 Å apart.", "This is the lowest state found from eight collinear starts. The list's distances and energies, per Gd, are from rougher runs with fewer k-points, on the structure relaxed from parallel spins. With the full k-points, and relaxed only where that promised a gain, this state lies 2.6 meV per Gd below parallel spins. Relaxing this order promised next to no gain, so its structure is the one to which the parallel start relaxed. The order that is lowest in the list has no final run to set against this one, so the pattern of the opposed spins is in doubt. The list leaves out further states, from −1.4 up."]}}